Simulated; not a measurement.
{"material": "AlN with Gd on 16.7% of the cation sites, as a (0001) film at -3% biaxial strain", "wanted": "its permittivity, stiffness and piezoelectric constants", "series": ["AlN with 8 X on cation sites, in a cell of 48 formula units, as a film at -3% strain: the element X changes", "AlN with n Gd on cation sites, in a cell of 48 formula units, as a film at -3% strain: the number n changes", "AlN with 8 Gd on cation sites, in a cell of 48 formula units, as a film: the strain changes"], "method": "Plane-wave PAW DFT in our DFT code, at 0 K, in a neutral periodic cell of 48 formula units, Al40Gd8N48, with a smooth cutoff centred at 570 eV (510 in HSE06). Structures were searched with the learned potential PET-MAD, and relaxed on the forces of r²SCAN+rVV10. The cations are in one fixed quasi-random arrangement. The film is a bulk cell with no surfaces, whose plane is held at this strain from the same composition's stress-free wurtzite phase (positive is tensile). Its height is free. The 4f shell of Gd is held in the core. Values in r²SCAN, PBEsol and LDA are each relaxed again in that functional, on its own lattice. Gaps are between the last filled and the first empty level on four k-points that include Γ, after a search for lower electronic states, and HSE06's are on the r²SCAN+rVV10 structures. Optical permittivities and Born charges are by perturbation theory, on k-points that our DFT code refines. The ions' harmonic response, the stiffness and the Berry phases are by finite differences on the k-point (¼, ¼, ¼).", "definitions": "Permittivities are relative and at fixed strain, stiffnesses are at fixed field, and piezoelectric constants are the proper ones. All are those of one domain, with no part from moving walls, hopping defects or a change of phase. Axis 3 is c, from a cation to the anion that it bonds along c, and the tensors are averaged about it. d33f = e33/C33 and e31f = e31 − e33·C13/C33 are a clamped film's, kt² = e33²/(e33² + ε₀·ε33·C33), and the sound speed is the longitudinal one at open circuit. Stiffnesses are the slopes of the stress in the strained state, and C13 is that of σ3. The effective polar frequency is that at which one vibration with all the Born charges' strength would give the ions' part of the permittivity. The shifts are means along axis 3, for a field or a strain along it, and linearity is tested only there. Coordinations are Hoppe's effective ones.", "known_errors": ["Mean errors of r²SCAN+rVV10 against measurements at room temperature, with marks that were set beforehand: undoped wurtzites' stiffness, 5% on 15 values (mark 10%); undoped wurtzites' piezoelectric constants, 17% on 6 values (mark 20%); undoped wurtzites' static permittivity, 8% on 5 values (mark 15%); AlScN's stiffness, 5% on 14 values (mark 10%) and 8% on 6 changes with doping (mark 50%); AlScN's piezoelectric constants e, 10% on 11 values (mark 20%) and 22% on 2 changes with doping (mark 50%); AlScN's piezoelectric constants d, 13% on 7 values (mark 30%); d33 in wurtzite alloys other than AlScN, 57% on 4 values (mark 30%), which misses; their gain in d33, 37% on 6 changes with doping (mark 50%); AlN alloys' coupling, 36% on 7 values (mark 30%) and 65% on 2 changes with doping (mark 50%), which misses; AlN alloys' sound speed, 6% on 5 values (mark 7%) and 20% on 3 changes with doping (mark 50%); AlN alloys' static permittivity, 19% on 8 values (mark 20%); wurtzites' optical permittivity, 12% on 11 values (mark 10%) and 37% on 5 changes with doping (mark 50%), which misses.", "For AlN and its alloys alone, the sizes were off by these amounts: static permittivity −35 to +15% (9 values); constants e −13 to +24% (14 values); constants d −22 to +28% (9 values); coupling −4 to +94% (7 values); stiffness −16 to +14% (19 values); optical permittivity −6 to −3% (3 values).", "Most alloys' measured values are films' or resonators', and laboratories differ by up to about half, so that error may not all be the method's. Strained films, GaN's piezoelectric constants and hosts other than AlN, GaN and ZnO weren't checked against measurements.", "Against denser k-meshes, in three alloys, the semilocal permittivities, stiffnesses and e33 moved by 0.2% at most, and the shears' e by under 2%.", "In 8 polar cells VASP, along our DFT code's patterns of shifts, differed on average by 12.6% in the ions' part of ε33, 1.2% in e33 and 0.3% in C33.", "In 12 nitride alloys, the standard deviation between two or three quasi-random arrangements was 0 to 8% in e33, 1 to 12% in d33f and 0 to 5% in ε33."], "phases": {"wurtzite": {"static_permittivity_33": {"r²SCAN+rVV10": 10.78, "r²SCAN": 10.83, "PBEsol": 11.41, "LDA": 11.18}, "static_permittivity_11": {"r²SCAN+rVV10": 9.2, "r²SCAN": 9.19, "PBEsol": 9.77, "LDA": 9.63}, "optical_permittivity_33": {"r²SCAN+rVV10": 5.02, "r²SCAN": 4.99, "PBEsol": 5.48, "LDA": 5.4}, "optical_permittivity_11": {"r²SCAN+rVV10": 4.84, "r²SCAN": 4.82, "PBEsol": 5.29, "LDA": 5.22}, "e33_C_per_m2": {"r²SCAN+rVV10": 1.0, "r²SCAN": 0.95, "PBEsol": 1.06, "LDA": 1.11}, "e31_C_per_m2": {"r²SCAN+rVV10": -0.77, "r²SCAN": -0.75, "PBEsol": -0.78, "LDA": -0.8}, "e15_C_per_m2": {"r²SCAN+rVV10": -0.66, "r²SCAN": -0.64, "PBEsol": -0.67, "LDA": -0.7}, "d33f_pm_per_V": {"r²SCAN+rVV10": 2.79, "r²SCAN": 2.67, "PBEsol": 3.18, "LDA": 3.19}, "e31f_C_per_m2": {"r²SCAN+rVV10": -1.11, "r²SCAN": -1.08, "PBEsol": -1.17, "LDA": -1.21}, "thickness_coupling_kt2_percent": {"r²SCAN+rVV10": 2.8, "r²SCAN": 2.6, "PBEsol": 3.2, "LDA": 3.5}, "C33_GPa": {"r²SCAN+rVV10": 357, "r²SCAN": 355, "PBEsol": 333, "LDA": 348}, "C11_GPa": {"r²SCAN+rVV10": 345, "r²SCAN": 346, "PBEsol": 322, "LDA": 336}, "C12_GPa": {"r²SCAN+rVV10": 169, "r²SCAN": 166, "PBEsol": 162, "LDA": 170}, "C13_GPa": {"r²SCAN+rVV10": 124, "r²SCAN": 122, "PBEsol": 122, "LDA": 129}, "C44_GPa": {"r²SCAN+rVV10": 76, "r²SCAN": 77, "PBEsol": 69, "LDA": 71}, "sound_speed_along_c_km_per_s": {"r²SCAN+rVV10": 8.84, "r²SCAN": 8.83, "PBEsol": 8.57, "LDA": 8.68}, "gap_eV": {"r²SCAN+rVV10": 3.79, "r²SCAN": 3.81, "PBEsol": 3.15, "LDA": 3.33, "HSE06": 4.52}, "lattice_constants_A": {"r²SCAN+rVV10": [3.131, 5.22], "r²SCAN": [3.135, 5.227], "PBEsol": [3.137, 5.225], "LDA": [3.112, 5.184]}, "what_explains_them_in_r²SCAN+rVV10": {"c_over_a": 1.667, "mean_u": 0.3751, "least_and_most_buckling_of_a_column_A": [0.27, 0.79], "volume_per_cation_site_A3": 22.15, "density_g_per_cm3": 4.7, "by_element": {"Al": {"coordination": 4.0, "bond_A": 1.883, "bader_charge_e": 2.49, "born_charge_11_33_e": [2.58, 2.7], "shift_against_N_pm_per_MV_per_cm": 0.22, "shift_against_N_pm_per_percent_of_strain": 0.55}, "Gd": {"coordination": 4.0, "bond_A": 2.21, "bader_charge_e": 1.85, "born_charge_11_33_e": [3.28, 3.4], "shift_against_N_pm_per_MV_per_cm": 0.34, "shift_against_N_pm_per_percent_of_strain": 2.12}, "N": {"coordination": 3.6, "bond_A": 1.898, "bader_charge_e": -2.39, "born_charge_11_33_e": [-2.7, -2.81]}}, "mean_stress_in_the_plane_GPa": -11.9, "effective_polar_frequency_11_33_per_cm": [614, 557], "ions'_part_of_the_permittivity_33": {"linear": 5.76, "between fields of ±1 MV/cm": 5.76}, "with_the_ions_clamped": {"e33_C_per_m2": -0.69, "C33_GPa": 455}, "ions'_part_of_e33_C_per_m2": {"linear": 1.69, "between strains of ±0.5%": 1.69}}}}, "changes": {"from": "AlN with Gd on 16.7% of the cation sites, as a (0001) film at 0% biaxial strain", "the wurtzite phase's static permittivity along c": {"r²SCAN+rVV10": -0.63, "r²SCAN": -0.64, "PBEsol": -0.75, "LDA": -0.7, "methods_agree_on_the_sign": "yes"}, "the wurtzite phase's e33, in C/m²": {"r²SCAN+rVV10": -0.58, "r²SCAN": -0.59, "PBEsol": -0.65, "LDA": -0.66, "methods_agree_on_the_sign": "yes"}, "the wurtzite phase's d33 with its plane clamped, in pm/V": {"r²SCAN+rVV10": -2.45, "r²SCAN": -2.43, "PBEsol": -3.0, "LDA": -2.92, "methods_agree_on_the_sign": "yes"}, "the wurtzite phase's thickness coupling kt², in %": {"r²SCAN+rVV10": -4.8, "r²SCAN": -4.6, "PBEsol": -5.7, "LDA": -5.8, "methods_agree_on_the_sign": "yes"}, "the wurtzite phase's C33, in GPa": {"r²SCAN+rVV10": 55, "r²SCAN": 54, "PBEsol": 57, "LDA": 58, "methods_agree_on_the_sign": "yes"}}, "r²SCAN+rVV10_structure_of_the_wurtzite_phase": {"cell_A": [[9.392, 0.0, 0.0], [0.0, 10.845, 0.0], [0.0, 0.0, 10.441]], "fractional_positions": {"Al": "0.0026 0.0001 0.9968; 0.1612 0.2474 0.9958; 0.9959 0.1615 0.2423; 0.1618 0.4085 0.2422; 0.9923 0.9993 0.4974; 0.1513 0.2521 0.4917; 0.9957 0.1655 0.7471; 0.1616 0.4071 0.7536; 0.0078 0.5041 0.9924; 0.1589 0.7544 0.0051; 0.0041 0.6757 0.2448; 0.1591 0.9272 0.2444; 0.9945 0.5016 0.5089; 0.1516 0.7579 0.4995; 0.9948 0.6685 0.7492; 0.1527 0.9205 0.7547; 0.3281 0.9991 0.9971; 0.4980 0.2519 0.0069; 0.3282 0.1760 0.2414; 0.5113 0.4014 0.2434; 0.5079 0.2460 0.4880; 0.3264 0.1580 0.7517; 0.3284 0.4905 0.0169; 0.4988 0.7517 0.9979; 0.5014 0.9288 0.2543; 0.5084 0.7544 0.5150; 0.5012 0.9196 0.7523; 0.8316 0.2545 0.9879; 0.6716 0.1608 0.2565; 0.6748 0.9952 0.4972; 0.8327 0.2475 0.5087; 0.6664 0.1592 0.7381; 0.8415 0.4188 0.7494; 0.6682 0.5029 0.0000; 0.8437 0.7502 0.9919; 0.8439 0.9192 0.2550; 0.6757 0.4997 0.5153; 0.8353 0.7480 0.5102; 0.6751 0.6724 0.7522; 0.8393 0.9149 0.7440", "Gd": "0.3314 0.0090 0.4996; 0.5111 0.3931 0.7610; 0.3306 0.6722 0.2430; 0.3313 0.4868 0.4837; 0.3233 0.6715 0.7570; 0.6702 0.0047 0.0035; 0.8480 0.4117 0.2583; 0.6707 0.6788 0.2568", "N": "0.9975 0.0041 0.1803; 0.1558 0.2464 0.1783; 0.9914 0.1628 0.4318; 0.1243 0.4072 0.4190; 0.9966 0.0056 0.6815; 0.1616 0.2439 0.6826; 0.9969 0.1652 0.9309; 0.1670 0.4114 0.9374; 0.0290 0.5189 0.1710; 0.1475 0.7715 0.1808; 0.9942 0.6628 0.4336; 0.1417 0.9139 0.4233; 0.0070 0.5017 0.6928; 0.1352 0.7668 0.6783; 0.0061 0.6662 0.9301; 0.1643 0.9169 0.9390; 0.3310 0.0077 0.1919; 0.5072 0.2357 0.1867; 0.3274 0.2034 0.4197; 0.5395 0.4056 0.4270; 0.3247 0.9918 0.7118; 0.4919 0.2098 0.6633; 0.3326 0.1689 0.9388; 0.4967 0.4188 0.9692; 0.3368 0.4680 0.2010; 0.5028 0.7834 0.1689; 0.3313 0.6915 0.4673; 0.5202 0.9076 0.4333; 0.3207 0.4811 0.6925; 0.5206 0.7612 0.6922; 0.3278 0.6602 0.9807; 0.4803 0.9089 0.9291; 0.6744 0.9980 0.2167; 0.8289 0.2271 0.1692; 0.6742 0.1618 0.4395; 0.8345 0.4137 0.4730; 0.6718 0.9952 0.6879; 0.8312 0.2498 0.6909; 0.6580 0.1950 0.9156; 0.8384 0.4220 0.9380; 0.6579 0.4943 0.1761; 0.8558 0.7651 0.1724; 0.6684 0.6637 0.4698; 0.8357 0.9090 0.4406; 0.6853 0.5102 0.6953; 0.8363 0.7513 0.6905; 0.6692 0.6701 0.9399; 0.8556 0.9087 0.9229"}}, "run_times": ["one phase's search with PET-MAD, and its r²SCAN+rVV10 relaxations in our DFT code (96 atoms): 171 s on 4 vCPUs (AMD EPYC).", "one phase's search with PET-MAD, and its r²SCAN+rVV10 relaxations in our DFT code (96 atoms): 135 s on 8 vCPUs (AMD EPYC).", "one phase's r²SCAN+rVV10 relaxations in our DFT code as a clamped film, with starts and steps from PET-MAD (96 atoms): 168 s on 8 vCPUs (AMD EPYC).", "r²SCAN+rVV10 relaxations and responses to fields and strains, for 1 phase, in our DFT code (96 atoms): 544 s on 16 vCPUs (AMD EPYC).", "the phases relaxed again in r²SCAN, in our DFT code, with steps from PET-MAD (96 atoms): 68 s on 8 vCPUs (AMD EPYC).", "r²SCAN relaxations and responses to fields and strains, for 1 phase, in our DFT code (96 atoms): 443 s on 16 vCPUs (AMD EPYC).", "the phases relaxed again in PBEsol, in our DFT code, with steps from PET-MAD (96 atoms): 60 s on 8 vCPUs (AMD EPYC).", "PBEsol relaxations and responses to fields and strains, for 1 phase, in our DFT code (96 atoms): 257 s on 16 vCPUs (AMD EPYC).", "the phases relaxed again in LDA, in our DFT code, with steps from PET-MAD (96 atoms): 53 s on 8 vCPUs (AMD EPYC).", "LDA relaxations and responses to fields and strains, for 1 phase, in our DFT code (96 atoms): 191 s on 16 vCPUs (AMD EPYC).", "HSE06 single points in our DFT code, with a search for lower electronic states (96 atoms): 10 s on one H200."]}